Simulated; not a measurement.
{"material": "amorphous Ti₀.₇Al₀.₃O₁.₈₅ on Si", "family": "amorphous insulators on silicon, germanium and other cubic channels", "design": {"channel": "Si", "host": "Ti", "guest": "Al", "share": 0.3, "nitrogen": 0}, "what": "one periodic stack of amorphous Ti₀.₇Al₀.₃O₁.₈₅ and Si(001), with two interfaces", "formula": "Al12Ti28O90Si88", "method": "A stack is periodic, with two abrupt interfaces on Si(001), and has no native oxide, interlayer, hydrogen or fixed charge. The insulator has just enough extra anions to take the electrons of the faces' cut bonds. The insulator was melted and quenched between the faces by the learned potential PET-MAD, with every mass set to 25 u, under restraints that keep the channel whole, its back bonds free of anions, the anions apart and the film unpolarised. Then r²SCAN relaxed it for up to about eight steps at one k-point, with the channel's inner planes held, and lined up the two sides by the potentials at their atoms. The insulator's edges are medians over 6 cells of the glass alone, which PET-MAD quenched and r²SCAN relaxed. They are from PBE0 with 1/ε∞ of exact exchange, in one snapshot of PET-MAD's zero-point and 300 K vibrations. The channel's edges are HSE06's at r²SCAN's lattice, with the valence edge raised as spin–orbit coupling raises r²SCAN's. The code is our DFT code, but for the channel's lattice and spin–orbit shift and the glass's ε∞, which are VASP's.", "check_against_measurements": {"summary": "This method failed its check, against internal photoemission from one group on 12 channels and photoemission from seven groups on silicon. Between channels, a change in the insulator's conduction edge over the channel's valence edge was 0.68 eV off (root mean square), where 0.5 was allowed and predicting no change gives 0.70. A change of insulator was 0.69 eV off for electrons, against 0.64, and 0.87 for holes, against 0.92. Without silica, both were about twice as far off as predicting no change. Against internal photoemission, the conduction edges of insulators other than silica lay 0.5 eV too low on silicon, on average, and 0.5 eV too high on germanium. Barriers for holes were 0.7 eV too high on average, and Al₂O₃'s and HfO₂'s on silicon 0.9 to 2.3 eV too high. Nine of the alloy channels weren't compared, SiGe among them. The channel's gap, which the barrier for electrons subtracts, is unchecked, as are the density, the permittivity and the bonds.", "properties": {}}, "caveats": ["The potential feels no long-range field, and it sets where the ions near the interface end up, and so the interface's dipole. Melting eight pairs again in r²SCAN moved their mean barriers by up to 0.7 eV, and the standard errors leave that out.", "A stack has a gap if r²SCAN gives it over 0.3 eV at its one k-point. The others are averaged in, and the mean is unsound if they are the majority.", "By our own rule, a cell is partly crystallised if its cations' strongest Bragg peak is over half a perfect crystal's. Glassy ones have 0.15 to 0.4 of it, and some lie between.", "The hybrid's gaps of these glasses can miss those of real films by about 2 eV either way. Silica's is 9.9 eV against a measured 8.9 (Afanas'ev and Stesmans, 2000)."], "against_photoemission": "This very pair wasn't compared. In the check's TiO₂ on Si, the barrier for holes is 1.13 eV above one group's measured value. This design may miss by another amount.", "this_stack": {"electron_barrier_ev": null, "hole_barrier_ev": null, "r2scan_gap_at_one_k_point_ev": 0.297}, "mean_of_all_stacks": {"electron_barrier_ev": null, "hole_barrier_ev": null, "percent_with_a_gap": 20.0}, "partly_crystallised": false, "strongest_bragg_peak_of_the_cations": 0.221, "mean_atom_of_the_channel_faces": {"bonds_to_insulator_anions": 2.0, "bonds_to_insulator_cations": 0.0, "bonds_along_the_face": 0.0, "share_with_under_four_bonds": 0.0}, "largest_force_left_ev_angstrom": 0.318, "quench_ps": 14.4, "structure_from_learned_potential": {"lattice_angstrom": [[10.88, 0.0, 0.0], [0.0, 10.88, 0.0], [0.0, 0.0, 30.631]], "sites_fractional": [["Si", 0.0326, 0.0052, 0.446], ["Si", 0.2205, 0.2369, 0.4487], ["Si", 0.0108, 0.5311, 0.4445], ["Si", 0.2286, 0.7224, 0.4411], ["Si", 0.5108, 0.0319, 0.4442], ["Si", 0.7285, 0.2256, 0.4435], ["Si", 0.5313, 0.5185, 0.4429], ["Si", 0.7201, 0.744, 0.4409], ["Si", 0.1161, 0.3782, 0.4027], ["Si", 0.37, 0.1398, 0.4016], ["Si", 0.1307, 0.871, 0.3976], ["Si", 0.3759, 0.6155, 0.4003], ["Si", 0.6316, 0.3737, 0.3984], ["Si", 0.8761, 0.1129, 0.4037], ["Si", 0.6107, 0.8826, 0.3986], ["Si", 0.8721, 0.6371, 0.3998], ["Si", 0.9956, 0.2472, 0.3577], ["Si", 0.2548, 0.0039, 0.3559], ["Si", 0.9997, 0.753, 0.3543], ["Si", 0.2472, 0.4942, 0.3562], ["Si", 0.4995, 0.2538, 0.3553], ["Si", 0.7494, 0.9979, 0.356], ["Si", 0.4941, 0.7481, 0.3553], ["Si", 0.7544, 0.5027, 0.3553], ["Si", 0.125, 0.125, 0.3108], ["Si", 0.375, 0.375, 0.3108], ["Si", 0.125, 0.625, 0.3108], ["Si", 0.375, 0.875, 0.3108], ["Si", 0.625, 0.125, 0.3108], ["Si", 0.875, 0.375, 0.3108], ["Si", 0.625, 0.625, 0.3108], ["Si", 0.875, 0.875, 0.3108], ["Si", 0.0, 0.0, 0.2664], ["Si", 0.25, 0.25, 0.2664], ["Si", 0.0, 0.5, 0.2664], ["Si", 0.25, 0.75, 0.2664], ["Si", 0.5, 0.0, 0.2664], ["Si", 0.75, 0.25, 0.2664], ["Si", 0.5, 0.5, 0.2664], ["Si", 0.75, 0.75, 0.2664], ["Si", 0.125, 0.375, 0.222], ["Si", 0.375, 0.125, 0.222], ["Si", 0.125, 0.875, 0.222], ["Si", 0.375, 0.625, 0.222], ["Si", 0.625, 0.375, 0.222], ["Si", 0.875, 0.125, 0.222], ["Si", 0.625, 0.875, 0.222], ["Si", 0.875, 0.625, 0.222], ["Si", 0.0, 0.25, 0.1776], ["Si", 0.25, 0.0, 0.1776], ["Si", 0.0, 0.75, 0.1776], ["Si", 0.25, 0.5, 0.1776], ["Si", 0.5, 0.25, 0.1776], ["Si", 0.75, 0.0, 0.1776], ["Si", 0.5, 0.75, 0.1776], ["Si", 0.75, 0.5, 0.1776], ["Si", 0.125, 0.125, 0.1332], ["Si", 0.375, 0.375, 0.1332], ["Si", 0.125, 0.625, 0.1332], ["Si", 0.375, 0.875, 0.1332], ["Si", 0.625, 0.125, 0.1332], ["Si", 0.875, 0.375, 0.1332], ["Si", 0.625, 0.625, 0.1332], ["Si", 0.875, 0.875, 0.1332], ["Si", 0.0001, 0.0, 0.0885], ["Si", 0.2458, 0.2541, 0.0862], ["Si", 0.9962, 0.504, 0.0861], ["Si", 0.2532, 0.7458, 0.091], ["Si", 0.4975, 0.005, 0.0892], ["Si", 0.7462, 0.2534, 0.0894], ["Si", 0.4993, 0.501, 0.0871], ["Si", 0.7538, 0.7477, 0.0859], ["Si", 0.1143, 0.374, 0.0401], ["Si", 0.378, 0.1334, 0.0426], ["Si", 0.1362, 0.8752, 0.0483], ["Si", 0.3663, 0.6208, 0.0434], ["Si", 0.631, 0.3829, 0.0422], ["Si", 0.8679, 0.1241, 0.0465], ["Si", 0.6211, 0.8768, 0.0462], ["Si", 0.8834, 0.6334, 0.0358], ["Si", 0.9666, 0.2568, 0.9978], ["Si", 0.2768, 0.9793, 0.0027], ["Si", 0.0447, 0.7525, 0.9948], ["Si", 0.2208, 0.5179, 0.9956], ["Si", 0.5248, 0.239, 0.9984], ["Si", 0.7233, 0.0214, 0.002], ["Si", 0.4758, 0.7713, 0.0042], ["Si", 0.7761, 0.4786, 0.9933], ["O", 0.336, 0.1738, 0.6222], ["Al", 0.1466, 0.2801, 0.7644], ["Ti", 0.0513, 0.3914, 0.6233], ["O", 0.4705, 0.515, 0.902], ["O", 0.2979, 0.9925, 0.8264], ["O", 0.8302, 0.2312, 0.7953], ["O", 0.112, 0.4652, 0.6751], ["O", 0.128, 0.7541, 0.6712], ["O", 0.1215, 0.627, 0.4573], ["O", 0.9508, 0.9367, 0.7999], ["O", 0.4728, 0.5178, 0.5843], ["O", 0.5445, 0.2687, 0.6565], ["O", 0.6263, 0.1316, 0.9907], ["O", 0.4975, 0.27, 0.5586], ["O", 0.9092, 0.919, 0.8897], ["O", 0.2086, 0.438, 0.7491], ["O", 0.4911, 0.2854, 0.9481], ["O", 0.6774, 0.8932, 0.5859], ["Al", 0.6092, 0.0086, 0.7972], ["O", 0.5099, 0.7225, 0.6356], ["Ti", 0.874, 0.3773, 0.5258], ["O", 0.0016, 0.24, 0.6427], ["O", 0.5048, 0.7686, 0.5367], ["O", 0.2397, 0.8923, 0.7465], ["Ti", 0.4534, 0.5873, 0.843], ["O", 0.6283, 0.6298, 0.4546], ["Al", 0.05, 0.4907, 0.7328], ["Ti", 0.5518, 0.2133, 0.8848], ["Al", 0.3854, 0.3876, 0.9198], ["O", 0.7117, 0.3291, 0.7227], ["O", 0.7486, 0.815, 0.4871], ["O", 0.6216, 0.1269, 0.4575], ["Ti", 0.8195, 0.3034, 0.852], ["Ti", 0.0526, 0.9664, 0.5528], ["Al", 0.3482, 0.8862, 0.7903], ["O", 0.9968, 0.2773, 0.5337], ["O", 0.3988, 0.2827, 0.874], ["Ti", 0.7848, 0.0191, 0.6023], ["O", 0.8276, 0.1509, 0.8792], ["O", 0.276, 0.5358, 0.8529], ["O", 0.446, 0.9861, 0.4892], ["Ti", 0.1945, 0.6363, 0.8206], ["O", 0.8301, 0.7062, 0.8345], ["O", 0.8009, 0.4616, 0.8021], ["O", 0.2441, 0.2774, 0.4985], ["Ti", 0.5105, 0.1806, 0.6077], ["O", 0.6681, 0.331, 0.8732], ["O", 0.7796, 0.2899, 0.4872], ["Ti", 0.755, 0.0094, 0.8963], ["O", 0.0012, 0.1618, 0.9584], ["O", 0.3855, 0.452, 0.6701], ["O", 0.5934, 0.6817, 0.8762], ["O", 0.5391, 0.7094, 0.9631], ["Ti", 0.0712, 0.1357, 0.6809], ["O", 0.7461, 0.6609, 0.5626], ["Al", 0.828, 0.6646, 0.7015], ["O", 0.3373, 0.7251, 0.8112], ["O", 0.7133, 0.526, 0.9486], ["Ti", 0.9162, 0.0866, 0.7758], ["O", 0.2747, 0.4407, 0.9549], ["Ti", 0.9831, 0.8073, 0.6479], ["Ti", 0.3741, 0.869, 0.5237], ["Al", 0.671, 0.7556, 0.8349], ["O", 0.253, 0.9025, 0.5632], ["O", 0.2129, 0.0299, 0.9585], ["O", 0.1735, 0.3639, 0.5881], ["Ti", 0.2801, 0.0268, 0.6109], ["O", 0.9964, 0.3418, 0.749], ["O", 0.4758, 0.4498, 0.8138], ["Ti", 0.7709, 0.9208, 0.7061], ["O", 0.5456, 0.1554, 0.8202], ["O", 0.5024, 0.9072, 0.775], ["O", 0.947, 0.0806, 0.7183], ["O", 0.8881, 0.5294, 0.7227], ["Ti", 0.0636, 0.0221, 0.9319], ["O", 0.9041, 0.0402, 0.5627], ["Ti", 0.5493, 0.4204, 0.5448], ["O", 0.7722, 0.9753, 0.9546], ["Ti", 0.5607, 0.3603, 0.7054], ["O", 0.0273, 0.9416, 0.4943], ["O", 0.7166, 0.4286, 0.5568], ["O", 0.0312, 0.8572, 0.9577], ["O", 0.0736, 0.1448, 0.7906], ["O", 0.6632, 0.5097, 0.6416], ["O", 0.4627, 0.0047, 0.5918], ["Al", 0.8355, 0.3727, 0.7541], ["O", 0.2905, 0.7823, 0.484], ["Al", 0.5895, 0.6039, 0.9265], ["O", 0.1312, 0.6332, 0.9798], ["O", 0.8662, 0.9545, 0.6517], ["Al", 0.1903, 0.1034, 0.8308], ["O", 0.3787, 0.8769, 0.9876], ["O", 0.1546, 0.1024, 0.5672], ["O", 0.9365, 0.4271, 0.8666], ["Ti", 0.6682, 0.7877, 0.5391], ["O", 0.6821, 0.1423, 0.6024], ["O", 0.0484, 0.571, 0.7876], ["Ti", 0.2682, 0.8236, 0.6959], ["O", 0.0165, 0.8383, 0.5912], ["O", 0.3633, 0.9165, 0.6564], ["Al", 0.2551, 0.3945, 0.6955], ["Ti", 0.9168, 0.5501, 0.8276], ["O", 0.4549, 0.2914, 0.746], ["O", 0.6316, 0.9509, 0.6715], ["Ti", 0.4976, 0.5556, 0.6406], ["Ti", 0.9524, 0.8321, 0.8444], ["O", 0.3878, 0.7184, 0.7156], ["O", 0.8719, 0.3655, 0.9804], ["O", 0.87, 0.6676, 0.6443], ["O", 0.1257, 0.1207, 0.4515], ["O", 0.4976, 0.4566, 0.4895], ["Ti", 0.7835, 0.5501, 0.6031], ["O", 0.6922, 0.7515, 0.716], ["O", 0.6866, 0.9187, 0.8407], ["O", 0.9263, 0.4614, 0.5906], ["O", 0.9064, 0.8075, 0.7103], ["O", 0.7377, 0.0101, 0.7576], ["Ti", 0.4289, 0.2852, 0.8042], ["Ti", 0.5245, 0.8884, 0.6322], ["O", 0.0804, 0.7226, 0.8525], ["O", 0.1422, 0.0096, 0.653], ["O", 0.5759, 0.6732, 0.7974], ["O", 0.2629, 0.2447, 0.8054], ["O", 0.1922, 0.2362, 0.7077], ["O", 0.1085, 0.0741, 0.8791], ["Ti", 0.5418, 0.6899, 0.7384], ["Al", 0.1543, 0.2549, 0.5453], ["O", 0.5609, 0.5401, 0.7167], ["O", 0.9398, 0.4912, 0.4889], ["O", 0.5939, 0.0655, 0.903]]}, "structure_after_r2scan": {"lattice_angstrom": [[10.88, 0.0, 0.0], [0.0, 10.88, 0.0], [0.0, 0.0, 30.631]], "sites_fractional": [["Si", 0.0332, 0.0044, 0.4458], ["Si", 0.2224, 0.2334, 0.4486], ["Si", 0.0114, 0.5285, 0.4454], ["Si", 0.2309, 0.7156, 0.4409], ["Si", 0.5134, 0.0279, 0.4433], ["Si", 0.7289, 0.2213, 0.4424], ["Si", 0.5317, 0.513, 0.4425], ["Si", 0.7189, 0.7375, 0.4412], ["Si", 0.1159, 0.3751, 0.4037], ["Si", 0.371, 0.1368, 0.4019], ["Si", 0.1329, 0.8685, 0.3988], ["Si", 0.3764, 0.6104, 0.4], ["Si", 0.6332, 0.3711, 0.398], ["Si", 0.8775, 0.1106, 0.4036], ["Si", 0.613, 0.8786, 0.3988], ["Si", 0.8726, 0.6336, 0.4006], ["Si", 0.9958, 0.2463, 0.3575], ["Si", 0.2542, 0.0026, 0.356], ["Si", 0.9998, 0.7522, 0.3548], ["Si", 0.2455, 0.492, 0.3559], ["Si", 0.4989, 0.2524, 0.3551], ["Si", 0.7494, 0.9967, 0.3558], ["Si", 0.4939, 0.7463, 0.3553], ["Si", 0.7543, 0.502, 0.355], ["Si", 0.125, 0.125, 0.3108], ["Si", 0.375, 0.375, 0.3108], ["Si", 0.125, 0.625, 0.3108], ["Si", 0.375, 0.875, 0.3108], ["Si", 0.625, 0.125, 0.3108], ["Si", 0.875, 0.375, 0.3108], ["Si", 0.625, 0.625, 0.3108], ["Si", 0.875, 0.875, 0.3108], ["Si", 0.0, 0.0, 0.2664], ["Si", 0.25, 0.25, 0.2664], ["Si", 0.0, 0.5, 0.2664], ["Si", 0.25, 0.75, 0.2664], ["Si", 0.5, 0.0, 0.2664], ["Si", 0.75, 0.25, 0.2664], ["Si", 0.5, 0.5, 0.2664], ["Si", 0.75, 0.75, 0.2664], ["Si", 0.125, 0.375, 0.222], ["Si", 0.375, 0.125, 0.222], ["Si", 0.125, 0.875, 0.222], ["Si", 0.375, 0.625, 0.222], ["Si", 0.625, 0.375, 0.222], ["Si", 0.875, 0.125, 0.222], ["Si", 0.625, 0.875, 0.222], ["Si", 0.875, 0.625, 0.222], ["Si", 0.0, 0.25, 0.1776], ["Si", 0.25, 0.0, 0.1776], ["Si", 0.0, 0.75, 0.1776], ["Si", 0.25, 0.5, 0.1776], ["Si", 0.5, 0.25, 0.1776], ["Si", 0.75, 0.0, 0.1776], ["Si", 0.5, 0.75, 0.1776], ["Si", 0.75, 0.5, 0.1776], ["Si", 0.125, 0.125, 0.1332], ["Si", 0.375, 0.375, 0.1332], ["Si", 0.125, 0.625, 0.1332], ["Si", 0.375, 0.875, 0.1332], ["Si", 0.625, 0.125, 0.1332], ["Si", 0.875, 0.375, 0.1332], ["Si", 0.625, 0.625, 0.1332], ["Si", 0.875, 0.875, 0.1332], ["Si", 0.9996, 0.9995, 0.0885], ["Si", 0.2471, 0.2544, 0.0874], ["Si", 0.9983, 0.5039, 0.0862], ["Si", 0.2554, 0.7437, 0.0904], ["Si", 0.5035, 0.9993, 0.0899], ["Si", 0.7502, 0.249, 0.0906], ["Si", 0.4992, 0.5011, 0.0878], ["Si", 0.7539, 0.7501, 0.0854], ["Si", 0.1195, 0.3754, 0.0404], ["Si", 0.382, 0.1294, 0.0469], ["Si", 0.1378, 0.8768, 0.0489], ["Si", 0.3708, 0.6201, 0.0416], ["Si", 0.638, 0.3833, 0.0463], ["Si", 0.8685, 0.1232, 0.045], ["Si", 0.6253, 0.8789, 0.0424], ["Si", 0.8856, 0.6362, 0.0366], ["Si", 0.9721, 0.2593, 0.9997], ["Si", 0.2838, 0.9791, 0.0059], ["Si", 0.0451, 0.7561, 0.9959], ["Si", 0.22, 0.5213, 0.9949], ["Si", 0.5281, 0.2393, 0.007], ["Si", 0.724, 0.029, 0.9974], ["Si", 0.4795, 0.7697, 0.0017], ["Si", 0.7808, 0.4776, 0.9974], ["O", 0.3414, 0.1592, 0.6238], ["Al", 0.1433, 0.2632, 0.7703], ["Ti", 0.0613, 0.3726, 0.6275], ["O", 0.4812, 0.4957, 0.9049], ["O", 0.2945, 0.9743, 0.8207], ["O", 0.8236, 0.2052, 0.792], ["O", 0.1242, 0.4414, 0.6791], ["O", 0.1156, 0.742, 0.6682], ["O", 0.1219, 0.6243, 0.4588], ["O", 0.9541, 0.9143, 0.8027], ["O", 0.4756, 0.4988, 0.5819], ["O", 0.5436, 0.255, 0.6567], ["O", 0.6243, 0.1408, 0.9812], ["O", 0.5016, 0.2512, 0.5577], ["O", 0.8625, 0.8496, 0.8866], ["O", 0.2036, 0.4252, 0.7565], ["O", 0.4769, 0.2962, 0.9604], ["O", 0.6915, 0.8772, 0.5834], ["Al", 0.5983, 0.9754, 0.7886], ["O", 0.5191, 0.6992, 0.6362], ["Ti", 0.8773, 0.3684, 0.525], ["O", 0.0224, 0.2188, 0.6477], ["O", 0.5028, 0.769, 0.5473], ["O", 0.2441, 0.9243, 0.7306], ["Ti", 0.4881, 0.5368, 0.8431], ["O", 0.6238, 0.6271, 0.4574], ["Al", 0.0456, 0.4649, 0.7311], ["Ti", 0.5618, 0.2066, 0.9094], ["Al", 0.3826, 0.3798, 0.9234], ["O", 0.698, 0.3131, 0.7258], ["O", 0.749, 0.8035, 0.4887], ["O", 0.6223, 0.1238, 0.4581], ["Ti", 0.8206, 0.2749, 0.8499], ["Ti", 0.0538, 0.9606, 0.552], ["Al", 0.328, 0.882, 0.778], ["O", 0.0024, 0.2713, 0.5307], ["O", 0.419, 0.2595, 0.8834], ["Ti", 0.7938, 0.0063, 0.6016], ["O", 0.841, 0.1106, 0.8694], ["O", 0.3193, 0.5388, 0.8402], ["O", 0.4498, 0.9763, 0.4882], ["Ti", 0.1892, 0.6067, 0.812], ["O", 0.8267, 0.6817, 0.8234], ["O", 0.7978, 0.434, 0.8032], ["O", 0.251, 0.2754, 0.4983], ["Ti", 0.5131, 0.1647, 0.6076], ["O", 0.6825, 0.2966, 0.8824], ["O", 0.7793, 0.2869, 0.4865], ["Ti", 0.7504, 0.9846, 0.89], ["O", 0.0088, 0.1693, 0.9588], ["O", 0.3838, 0.4379, 0.67], ["O", 0.6221, 0.6419, 0.8742], ["O", 0.5365, 0.7133, 0.9579], ["Ti", 0.0935, 0.1126, 0.6848], ["O", 0.7404, 0.6363, 0.5642], ["Al", 0.8186, 0.6377, 0.701], ["O", 0.2596, 0.7337, 0.7908], ["O", 0.713, 0.521, 0.9535], ["Ti", 0.9202, 0.0638, 0.7771], ["O", 0.2643, 0.4473, 0.9515], ["Ti", 0.9695, 0.7876, 0.6462], ["Ti", 0.3764, 0.8625, 0.5231], ["Al", 0.6694, 0.7313, 0.8311], ["O", 0.2455, 0.8953, 0.5586], ["O", 0.224, 0.0403, 0.9621], ["O", 0.1762, 0.3519, 0.5889], ["Ti", 0.284, 0.0159, 0.6067], ["O", 0.9943, 0.3195, 0.7506], ["O", 0.5189, 0.3958, 0.8167], ["Ti", 0.7565, 0.8907, 0.7032], ["O", 0.5342, 0.1232, 0.7992], ["O", 0.4896, 0.8722, 0.766], ["O", 0.9694, 0.0593, 0.7214], ["O", 0.8803, 0.4993, 0.7197], ["Ti", 0.0752, 0.0238, 0.9375], ["O", 0.9123, 0.0475, 0.5645], ["Ti", 0.5527, 0.4008, 0.5429], ["O", 0.7762, 0.986, 0.9499], ["Ti", 0.5552, 0.3534, 0.7041], ["O", 0.0209, 0.9387, 0.4943], ["O", 0.7188, 0.406, 0.5588], ["O", 0.0307, 0.8619, 0.9574], ["O", 0.0685, 0.1319, 0.7974], ["O", 0.6575, 0.4828, 0.6453], ["O", 0.4646, 0.9967, 0.5867], ["Al", 0.8316, 0.349, 0.7539], ["O", 0.3023, 0.7672, 0.484], ["Al", 0.5951, 0.5955, 0.9278], ["O", 0.1314, 0.6384, 0.9799], ["O", 0.8608, 0.9386, 0.6533], ["Al", 0.1914, 0.0838, 0.8335], ["O", 0.3791, 0.8753, 0.9877], ["O", 0.1591, 0.0973, 0.5659], ["O", 0.9408, 0.3916, 0.8636], ["Ti", 0.6699, 0.7658, 0.5394], ["O", 0.6848, 0.1226, 0.6059], ["O", 0.0323, 0.5492, 0.7831], ["Ti", 0.2594, 0.8204, 0.6868], ["O", 0.0025, 0.8339, 0.5902], ["O", 0.362, 0.8831, 0.6435], ["Al", 0.2802, 0.3695, 0.7075], ["Ti", 0.9179, 0.5254, 0.8272], ["O", 0.422, 0.3021, 0.7409], ["O", 0.6189, 0.9198, 0.6669], ["Ti", 0.4931, 0.5352, 0.6387], ["Ti", 0.9486, 0.7952, 0.8428], ["O", 0.3709, 0.7123, 0.7108], ["O", 0.8768, 0.3673, 0.9829], ["O", 0.8588, 0.6463, 0.6435], ["O", 0.1275, 0.1174, 0.4547], ["O", 0.5007, 0.4452, 0.4888], ["Ti", 0.7782, 0.5211, 0.6049], ["O", 0.6832, 0.7263, 0.7162], ["O", 0.667, 0.8932, 0.8338], ["O", 0.9251, 0.4368, 0.5965], ["O", 0.8958, 0.7819, 0.7086], ["O", 0.735, 0.981, 0.7528], ["Ti", 0.4358, 0.2528, 0.8009], ["Ti", 0.5274, 0.8621, 0.6223], ["O", 0.062, 0.6646, 0.8509], ["O", 0.1555, 0.9917, 0.6503], ["O", 0.5542, 0.6533, 0.7983], ["O", 0.2651, 0.2272, 0.8109], ["O", 0.2006, 0.2167, 0.7156], ["O", 0.1116, 0.0455, 0.8816], ["Ti", 0.5222, 0.684, 0.7371], ["Al", 0.1583, 0.2496, 0.5441], ["O", 0.5454, 0.5312, 0.7189], ["O", 0.9398, 0.4893, 0.4905], ["O", 0.5918, 0.0533, 0.8947]]}, "definitions": "The barrier for holes is the channel's valence edge less the insulator's, and that for electrons is the insulator's conduction edge less the channel's. By our own rule, the glass's valence edge passes over one filled level for every 20 anions, which in oxides usually puts it 0.2 to 0.7 eV under the highest, and with nitrogen can put it further. Its conduction edge passes over up to as many empty levels that are spread over fewer than ten atoms.", "notes_on_the_results": {"why_null": "Most of this design's stacks have no gap, so charge can cross their interfaces and pin the line-up. The mean barriers are left null, as are those of each stack with no gap."}, "run_times": ["r²SCAN and HSE06 on the channel's crystal in our DFT code (8 atoms): 26 s on 16 vCPUs (Intel Xeon).", "melt, quench and vibrations of the glass with PET-MAD, 6 runs (114 atoms): 1,011 to 3,259 s each on 4 vCPUs (AMD EPYC, Intel Xeon).", "r²SCAN relaxation of the glass in our DFT code, 6 runs (114 atoms): 155 to 1,145 s each on 16 vCPUs (AMD EPYC, Intel Xeon).", "levels of the glass in our DFT code, once with HSE06 and twice with dielectric-dependent PBE0, 6 runs (114 atoms): 428 to 789 s each on 16 vCPUs (AMD EPYC, Intel Xeon).", "melt and quench of the insulator on the channel with PET-MAD, 10 runs (218 atoms): 627 to 1,210 s each on 16 vCPUs (AMD EPYC, Intel Xeon).", "r²SCAN relaxation of the stack in our DFT code, 10 runs (218 atoms): 109 to 394 s each on 16 vCPUs (AMD EPYC, Intel Xeon)."]}